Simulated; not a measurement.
{"formula": "Ag6ZnIn2", "space_group": "P4_2/mnm", "property": "Bader charges", "method": {"name": "r²SCAN, with Bader's analysis of the density", "program": "our DFT code", "known_error": "In our tests on over 100 crystals, our DFT code's and VASP's mean charges of an element differed by 0.01 e in the median, and by about 0.3 e at most, in perchlorates, where our DFT code's match a calculation with all the electrons."}, "notes": ["Sites are numbered by element in the order of the structure's list, and are given only where an element's atoms differ by 0.05 e or more.", "A Bader charge is not an oxidation state: in a salt it's usually smaller, and in an alloy it also counts how the atoms share the space.", "Our own script averages the atoms' charges, and gives any maximum of the density on a bond between two like atoms of a non-metal or metalloid to those atoms.", "Electrons between the atoms, as in an electride, count as an atom's unless the density has a maximum there."], "structure": {"cell": {"a": 8.815, "c": 4.158}, "sites": [["Ag", "4f", 0.3437, 0.3437, 0], ["Ag", "8i", 0.0026, 0.3322, 0], ["Zn", "2a", 0, 0, 0], ["In", "4g", 0.3269, 0.6731, 0]], "relaxed_in": "r²SCAN", "starting_structure": "a calculated one from the Alexandria database"}, "values": {"mean_charges_e": {"Ag": -0.16, "Zn": 0.17, "In": 0.39}, "charges_of_unlike_sites_e": {"Ag1": -0.21, "Ag2": -0.14}, "mean_basin_volumes_Å3": {"Ag": 18.3, "Zn": 15.0, "In": 18.4}}, "ground_state": {"method": "r²SCAN", "program": "our DFT code", "energy_above_hull_meV_per_atom": 27, "magnetic_order": "none"}, "run_times": {"this_property": ["Our DFT code, r²SCAN single point with Bader charges (18 atoms, 256 k-points): 56 s on 4 vCPUs (AMD EPYC)."]}}